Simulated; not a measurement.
{"series": "The Al adatom on Ni2Al3 (D513)", "what_changes": "the face", "about": "These values are gathered from the members' own records, and the series may have further members that aren't given here. A pair of members is compared in the methods that have both. The methods disagree on it if two put it in opposite orders, each by more than any stated margin, and it's otherwise too close to tell if one is within that margin. Signs are counted likewise. A percentage is null where the mean size is within the margin. Agreement between methods doesn't show that they're right.", "quantities": [{"quantity": "its migration barrier in the easiest direction, in eV", "methods_and_checks": ["Plane-wave DFT, on the structures of each member's meta-GGA, which began from a learned potential's search. PBEsol and RPBE are single points. A migration barrier is the highest saddle of the lowest route found on which the defect advances without end, over the lowest form that has the same atoms, which needn't lie on that route. The faces are bare and relaxed, and are ideal cuts unless a note says otherwise. A plane's energy here is the mean of an ideal cut's two sides, so a single face of another plane can be lower. This method missed its lab check. The main method differed from 11 measured barriers of a metal's own adatom, on faces of Al, Cu, Ir, Rh and W, by 22% on average (9 too high), and gave no value for 1 more. Our limit for passing is 20%. Vacancies, formation energies and compounds' faces are unchecked."], "members": [{"member": "(0001)", "note": "Its cell has 90 sites. In r²SCAN the Al adatom on (0001) forms for under 0.15 eV, so in equilibrium this face wouldn't stay as it was cut.", "r²SCAN": 0.73, "PBEsol": 0.61, "RPBE": 0.57}, {"member": "(01-11)", "note": "Its cell has 85 sites. In r²SCAN the Ni vacancy on (01-11) forms for under 0.15 eV, so in equilibrium this face wouldn't stay as it was cut.", "r²SCAN": 0.49, "PBEsol": 0.4, "RPBE": 0.4}, {"member": "(10-10)", "note": "Its cell has 104 sites. From the route's own lowest form its barrier is 0.57 eV in r²SCAN.", "r²SCAN": 0.61, "PBEsol": 0.57, "RPBE": 0.62}, {"member": "(10-11)"}, {"member": "(11-20)", "note": "Its cell has 100 sites. In r²SCAN the Al adatom on (11-20) rests at 0 K as Al on Ni's site and Ni adatom, which is 0.04 eV lower, and its barrier counts from there. From the route's own lowest form its barrier is 0.55 eV in r²SCAN. In r²SCAN the Al adatom on (11-20) forms for under 0.15 eV, so in equilibrium this face wouldn't stay as it was cut.", "r²SCAN": 0.58, "PBEsol": 0.47, "RPBE": 0.43}]}, {"quantity": "its activation energy in the easiest direction, with its effective formation from the bulk at the exact composition, in eV", "methods_and_checks": ["Plane-wave DFT, on the structures of each member's meta-GGA, which began from a learned potential's search. PBEsol and RPBE are single points. A migration barrier is the highest saddle of the lowest route found on which the defect advances without end, over the lowest form that has the same atoms, which needn't lie on that route. The faces are bare and relaxed, and are ideal cuts unless a note says otherwise. A plane's energy here is the mean of an ideal cut's two sides, so a single face of another plane can be lower. This method missed its lab check. The main method differed from 11 measured barriers of a metal's own adatom, on faces of Al, Cu, Ir, Rh and W, by 22% on average (9 too high), and gave no value for 1 more. Our limit for passing is 20%. Vacancies, formation energies and compounds' faces are unchecked."], "members": [{"member": "(01-11)", "note": "Its cell has 85 sites. In r²SCAN the Ni vacancy on (01-11) forms for under 0.15 eV, so in equilibrium this face wouldn't stay as it was cut.", "r²SCAN": 0.77, "PBEsol": 0.69, "RPBE": 0.67}, {"member": "(10-10)", "note": "Its cell has 104 sites. From the route's own lowest form its barrier is 0.57 eV in r²SCAN.", "r²SCAN": 0.84}, {"member": "(10-11)"}]}]}